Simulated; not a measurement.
{"formula": "K3B6O10Br", "space_group": "R3m", "property": "relaxed structure and ground state", "method": {"name": "r²SCAN+D3", "program": "dft", "in_general": "The crystal is relaxed with density functional theory in a plane-wave PAW code, using r²SCAN+D3, with spin. That is r²SCAN, a meta-GGA functional, with the D3(BJ) correction for dispersion forces. DFT starts from a learned potential's guess (PET-MAD or PET-OMat) where that lies near the starting structure, and from the starting structure too where the guess goes far. A few collinear magnetic orders are tried wherever a moment survives, and the relaxation keeps the starting symmetry unless such an order lowers it. All this is at 0 K, for perfectly ordered crystals, without zero-point energy, spin–orbit coupling or a Hubbard U. D3 adds an attraction between pairs of atoms, whose strength goes by their elements and their numbers of neighbours. It is used with Becke–Johnson damping and without its three-body term. D4 has one, but its pair terms differ too, since they depend on charges and have other fitted numbers. In the binding between layers, chains or molecules, that difference outweighed the triples in about half of 38 crystals that we compared. For some elements the pairs' strength can change abruptly with the number of neighbours, which put steps of up to 75 meV per atom in the energies of their measured crystals as we scaled the cells. Such steps turned up with Cr, Mn, Fe, Co, Ni, Ge, Mo, Tc, Ru, Pd, In, Sn, W, Re, Tl and Pb, though seldom with some of them."}, "values": {"volume_Å3_per_atom": 12.9, "density_g_per_cm3": 2.72, "formation_energy_eV_per_atom": -2.56, "band_gap_eV": 5.97, "least_direct_gap_eV": 5.97, "magnetic_order": "none"}, "structure": {"cell": {"a": 10.088, "c": 8.779}, "sites": [["K", "9b", 0.1526, 0.8474, 0], ["B", "9b", 0.1505, 0.8495, 0.5545], ["B", "9b", 0.2462, 0.7538, 0.336], ["O", "3a", 0, 0, 0.6608], ["O", "9b", 0.2231, 0.7769, 0.4946], ["O", "18c", 0.0997, 0.4322, 0.2574], ["Br", "3a", 0, 0, 0.2226]], "relaxed_in": "r²SCAN+D3", "starting_structure": "a measured one from the Crystallography Open Database", "before_relaxation": {"space_group": "R3m", "cell": {"a": 10.125, "c": 8.869}, "sites": [["K", "9b", 0.1531, 0.8469, 0], ["B", "9b", 0.1499, 0.8501, 0.5553], ["B", "9b", 0.2463, 0.7537, 0.3378], ["O", "3a", 0, 0, 0.6652], ["O", "9b", 0.2218, 0.7782, 0.4939], ["O", "18c", 0.1006, 0.4331, 0.2584], ["Br", "3a", 0, 0, 0.2214]]}}, "measured": ["Measured at an unlisted temperature: a = 10.125 Å and c = 8.869 Å (Xia et al., Journal of Applied Crystallography, 2016; COD 2300613). The relaxed volume is 1.7% smaller. In the measured cell, the relaxed fractional coordinates put every atom within 0.04 Å of its measured place."], "notes_on_the_results": {"notes": ["Relaxed K₃B₆O₁₀Br: space group R3m, 20 atoms in the primitive cell, 12.90 Å³ per atom, 2.72 g/cm³", "Neighbours: K has 6 O (4 at 2.78 and 2 at 2.82 Å) and 2 Br at 3.30 and 3.31 Å. B1 has 3 O (2 at 1.36 and 1 at 1.37 Å). B2 has 4 O (1 at 1.45, 2 at 1.46 and 1 at 1.52 Å). O1 has 3 B at 1.52 Å. O2 and O3 have 2 B at 1.36 to 1.46 Å (125 to 129° apart) and 2 K at 2.78 to 2.82 Å. Br has 6 K (3 at 3.30 and 3 at 3.31 Å). The shortest K–B distance is 3.12 Å.", "Formation energy: −2.560 eV per atom, from bcc K (space group Im-3m), α-rhombohedral B (space group R-3m), O₂ molecules and solid Br₂ (space group Cmce).", "Magnetism: no moments survive from a start with parallel spins.", "Band gap (r²SCAN+D3): 5.97 eV, direct, at Γ."]}, "run_times": {"this_calculation": ["r²SCAN+D3 single point, 2 runs (20 atoms): 13 s (160 k-points) and 18 s (54 k-points, spin-polarised) on 4 vCPUs (AMD EPYC).", "r²SCAN+D3 relaxation (20 atoms, 54 k-points, 6 steps): 5 s on 16 vCPUs (AMD EPYC).", "r²SCAN+D3 single point with band energies (20 atoms, 54 k-points, bands at 44 k-points): 22 s on 16 vCPUs (Intel Xeon).", "r²SCAN+D3 single point with band energies (20 atoms, 54 k-points, bands at 3 k-points): 7 s on 4 vCPUs (AMD EPYC).", "s-dftd3, D3 dispersion energies at several volumes (20 atoms): 2 s on 4 vCPUs (AMD EPYC).", "Together these used 9.9 vCPU-minutes."]}}